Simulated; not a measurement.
{"formula": "K3(S2O7)(HSO4)", "space_group": "P2_1/c", "property": "electric field gradients and quadrupole couplings", "method": {"name": "r²SCAN", "program": "dft", "known_error": "In our tests on 74 crystals, 83 quadrupole couplings of various elements lay typically 10% from the measured ones, and within 25% four times in five, though small ones can be far off."}, "notes": ["The gradients are for atoms at rest. Vzz is the tensor's principal value of largest size. A coupling is the size of eQVzz/h, for the isotope's tabulated quadrupole moment Q (Stone, IAEA, INDC(NDS)-0833, 2021). A site's number counts its element's sites in the structure's order.", "Our tests had no ²H. Where water or a CH₃, NH₃ or NH₄ group turns, a measured coupling is an average, and can be far smaller.", "The remaining notes are on the crystal's structure and ground state.", "The gap in r²SCAN is typically 20 to 30% too narrow, by our tests."], "caution": "Some of these results are doubtful; see the notes after them.", "structure": {"cell": {"a": 13.286, "b": 8.186, "c": 9.677, "beta": 96.89}, "sites": [["K", "4e", 0.0608, 0.0782, 0.2684], ["K", "4e", 0.3124, 0.1149, 0.6486], ["K", "4e", 0.3305, 0.6401, 0.7904], ["H", "4e", 0.5052, 0.5896, 0.4006], ["S", "4e", 0.1019, 0.7288, 0.0111], ["S", "4e", 0.2087, 0.0289, 0.947], ["S", "4e", 0.4883, 0.2507, 0.4193], ["O", "4e", 0.0012, 0.6798, 0.9516], ["O", "4e", 0.1089, 0.5933, 0.4318], ["O", "4e", 0.1119, 0.7331, 0.6585], ["O", "4e", 0.1708, 0.1579, 0.8527], ["O", "4e", 0.1827, 0.6264, 0.971], ["O", "4e", 0.2242, 0.075, 0.093], ["O", "4e", 0.2909, 0.5643, 0.4011], ["O", "4e", 0.3922, 0.1699, 0.3759], ["O", "4e", 0.4234, 0.6482, 0.0884], ["O", "4e", 0.4863, 0.2097, 0.0791], ["O", "4e", 0.497, 0.0918, 0.8487]], "relaxed_in": "r²SCAN", "starting_structure": "a measured one from the Crystallography Open Database"}, "values": {"sites": {"K1": {"Vzz_1e21_V_per_m2": -0.7, "asymmetry": 0.49, "Vzz_axis": "along b", "isotope": "39K", "quadrupole_coupling_size_MHz": 1.03, "highest_NQR_line_MHz": 0.534}, "K2": {"Vzz_1e21_V_per_m2": -1.14, "asymmetry": 0.53, "Vzz_axis": "towards a neighbouring O", "isotope": "39K", "quadrupole_coupling_size_MHz": 1.66, "highest_NQR_line_MHz": 0.866}, "K3": {"Vzz_1e21_V_per_m2": -1.41, "asymmetry": 0.57, "Vzz_axis": "at 22° to its shortest bond (to O)", "isotope": "39K", "quadrupole_coupling_size_MHz": 2.05, "highest_NQR_line_MHz": 1.08}, "H": {"Vzz_1e21_V_per_m2": 2.57, "asymmetry": 0.19, "isotope": "2H", "quadrupole_coupling_size_MHz": 0.177, "highest_NQR_line_MHz": 0.142}, "S1": {"Vzz_1e21_V_per_m2": 8.23, "asymmetry": 0.09, "isotope": "33S", "quadrupole_coupling_size_MHz": 13.8, "highest_NQR_line_MHz": 6.92}, "S2": {"Vzz_1e21_V_per_m2": 8.28, "asymmetry": 0.06, "isotope": "33S", "quadrupole_coupling_size_MHz": 13.9, "highest_NQR_line_MHz": 6.95}, "S3": {"Vzz_1e21_V_per_m2": 5.85, "asymmetry": 0.24, "isotope": "33S", "quadrupole_coupling_size_MHz": 9.81, "highest_NQR_line_MHz": 4.95}, "O1": {"Vzz_1e21_V_per_m2": 12.6, "asymmetry": 0.23, "isotope": "17O", "quadrupole_coupling_size_MHz": 7.82, "highest_NQR_line_MHz": 2.32}, "O2": {"Vzz_1e21_V_per_m2": 16.6, "asymmetry": 0.8, "isotope": "17O", "quadrupole_coupling_size_MHz": 10.3, "highest_NQR_line_MHz": 2.82}, "O3": {"Vzz_1e21_V_per_m2": 12.6, "asymmetry": 0.21, "isotope": "17O", "quadrupole_coupling_size_MHz": 7.79, "highest_NQR_line_MHz": 2.32}, "O4": {"Vzz_1e21_V_per_m2": 12.7, "asymmetry": 0.24, "isotope": "17O", "quadrupole_coupling_size_MHz": 7.86, "highest_NQR_line_MHz": 2.33}, "O5": {"Vzz_1e21_V_per_m2": 12.9, "asymmetry": 0.23, "isotope": "17O", "quadrupole_coupling_size_MHz": 8.01, "highest_NQR_line_MHz": 2.38}, "O6": {"Vzz_1e21_V_per_m2": 12.9, "asymmetry": 0.21, "isotope": "17O", "quadrupole_coupling_size_MHz": 7.99, "highest_NQR_line_MHz": 2.38}, "O7": {"Vzz_1e21_V_per_m2": 12.6, "asymmetry": 0.2, "isotope": "17O", "quadrupole_coupling_size_MHz": 7.83, "highest_NQR_line_MHz": 2.33}, "O8": {"Vzz_1e21_V_per_m2": 12.9, "asymmetry": 0.14, "isotope": "17O", "quadrupole_coupling_size_MHz": 8.01, "highest_NQR_line_MHz": 2.39}, "O9": {"Vzz_1e21_V_per_m2": 12.9, "asymmetry": 0.16, "isotope": "17O", "quadrupole_coupling_size_MHz": 7.97, "highest_NQR_line_MHz": 2.38}, "O10": {"Vzz_1e21_V_per_m2": 14.8, "asymmetry": 0.84, "isotope": "17O", "quadrupole_coupling_size_MHz": 9.15, "highest_NQR_line_MHz": 2.48}, "O11": {"Vzz_1e21_V_per_m2": 13.6, "asymmetry": 0.25, "isotope": "17O", "quadrupole_coupling_size_MHz": 8.4, "highest_NQR_line_MHz": 2.49}}}, "ground_state": {"method": "r²SCAN", "program": "dft", "energy_above_hull_meV_per_atom": 1, "magnetic_order": "none"}, "notes_on_the_results": {"notes": ["Where the asymmetry is near 1, Vzz's sign and axis say little."]}, "run_times": {"this_property": ["r²SCAN single point with electric field gradients (72 atoms, 36 k-points): 28 s on 16 vCPUs (AMD EPYC)."]}}